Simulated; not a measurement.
{"formula": "BaCaReN3", "space_group": "P6_3/mmc", "property": "relaxed structure and formation energy", "method": {"name": "r²SCAN", "program": "dft", "known_error": "On compounds other than oxides and halides in our tests, it missed measured formation enthalpies by 0.06 eV per atom and volumes by 1.6% on average. Its competing phases and elements may have used any of our builds. Put on one zero, their energies agreed within 0.13 meV per atom in nine of ten, but about one magnetic run in fifty ended in another state."}, "notes": ["A learned potential took the relaxation's first steps, and DFT finished it. No distortion of lower symmetry was looked for, except any that an order of spins or orbitals brings, so the crystal may be unstable against one.", "The values with spin–orbit coupling rest on a further run, with no atom moved. All the others leave it out.", "The hull is built from a list of measured and predicted phases of these elements, in the same method. Most of those were relaxed by a learned potential and then loosely by DFT, which in a few left the potential's cell as it was.", "In our tests the cohesive energies of 22 transition metals missed by 0.4 eV per atom on average, and a compound carries its elements' errors in proportion.", "The formation energy is relative to bcc Ba, fcc Ca, hcp Re and N₂ molecules.", "Our list of phases has no other structure of this formula, so none was compared.", "The gap in r²SCAN is typically 20 to 30% too narrow, by our tests."], "values": {"formation_energy_eV_per_atom": -0.982, "energy_above_hull_meV_per_atom": 0, "cohesive_energy_eV_per_atom": 5.32, "band_gap_eV": 2.5, "gap_is_direct": false, "least_direct_gap_eV": 2.73, "density_g_per_cm3": 5.87, "volume_Å3_per_atom": 19.13, "magnetic_order": "none", "formation_energy_with_spin_orbit_eV_per_atom": -0.972, "band_gap_with_spin_orbit_eV": 2.5, "least_direct_gap_with_spin_orbit_eV": 2.67, "dimensions_of_bonding": 3, "is_polar": false, "nearest_neighbours_Å": {"Re–N": 1.79, "Ca–N": 2.49, "Ba–N": 3.12}, "neighbours": {"Ba": "6 N at 3.12 Å", "Ca": "6 N at 2.49 Å [CaN₆ octahedron, angles 78 to 102°]", "Re": "3 N at 1.79 Å [ReN₃ trigonal plane]", "N": "1 Re at 1.79 Å, 2 Ca at 2.49 Å and 2 Ba at 3.12 Å"}, "shortest_distances_of_other_pairs_Å": {"Ba–Re": 3.4, "Ca–Ca": 3.4, "Ba–Ca": 3.98, "Ca–Re": 3.98}, "lowest_mixture_of_other_formulas": [{"formula": "Ba3CaRe2N6", "space_group": "P-3m1", "share_of_atoms": 0.667, "formation_energy_eV_per_atom": -0.982, "structure_is_from": "Alexandria"}, {"formula": "Ca2ReN3", "space_group": "C2/c", "share_of_atoms": 0.333, "formation_energy_eV_per_atom": -0.95, "structure_is_from": "Alexandria"}], "energy_above_that_mixture_meV_per_atom": -10}, "structure": {"cell": {"a": 6.24, "c": 6.808}, "sites": [["Ba", "2c", "1/3", "2/3", 0.25], ["Ca", "2a", 0, 0, 0], ["Re", "2d", "1/3", "2/3", 0.75], ["N", "6h", 0.832, 0.664, 0.25]], "relaxed_in": "r²SCAN", "before_relaxation": {"source": "a calculated one from the Alexandria database", "space_group": "P6_3/mmc", "cell": {"a": 6.297, "c": 6.856}, "sites": [["Ba", "2c", "1/3", "2/3", 0.25], ["Ca", "2a", 0, 0, 0], ["Re", "2d", "1/3", "2/3", 0.75], ["N", "6h", 0.8324, 0.6648, 0.25]]}}, "notes_on_the_results": {"notes": ["Through its 6 N, Ba shares edges with 6 Ca and 3 Re, and corners with 6 Ba (Ba–N–Ba 179°). Through its 6 N, Ca shares faces with 2 Ca, edges with 6 Ba, and corners with 6 Re. Through its 3 N, Re shares edges with 3 Ba, and corners with 6 Ca.", "The relaxed crystal is itself among the listed phases, one from Alexandria.", "No moments survive from a start with parallel spins.", "The band gap is indirect, from H to K. The least direct gap lies at Γ."]}, "run_times": {"relaxation_and_ground_state": ["The learned potential PET-MAD, first guess at the structure, which DFT may not use (12 atoms): 10 s on 4 vCPUs (Intel Xeon).", "r²SCAN single point, 3 runs (12 atoms): from 7 s (6×6×6 k-mesh) to 16 s (4×4×4 k-mesh, spin-polarised) on 4 vCPUs, summing to 31 s.", "r²SCAN relaxation (12 atoms, 4×4×4 k-mesh, 5 steps): 8 s on 4 vCPUs (AMD EPYC).", "r²SCAN single point with band energies, 2 runs (12 atoms, 4×4×4 k-mesh): 12 s (bands at 54 k-points) and 14 s (bands at 27 k-points) on 4 vCPUs.", "r²SCAN+SOC single point with band energies (12 atoms, 48 k-points, bands at 10 k-points): 4 s on 16 vCPUs (AMD EPYC).", "Together these used 6.1 vCPU-minutes."]}}